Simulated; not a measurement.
{"formula": "AsS", "space_group": "Pbcn", "property": "point defect", "of": {"defect": "O on S's site", "site": ["S", "8d", 0.1124, 0.3903, 0.5431]}, "method": {"name": "r²SCAN+rVV10 supercell at one k-point, searched from several starting structures in PBEsol, corrected for its size, and set against HSE06's band edges", "program": "VASP 6.6.1, with our DFT code for the band edges and the permittivity, and pydefect 0.10.1 for the correction"}, "notes": ["Charges from +2 to −2 were calculated, in a supercell of 128 atoms whose images lie 12.8 Å apart. There, at one mean-value k-point, away from Γ, VASP relaxed 18 defect structures with PBEsol, and then, with r²SCAN+rVV10, the best at each charge that the defect held. A relaxation stops, often at its first step in the second functional, once it is predicted to gain under 4 meV more in the first or 8 meV in the second, and that gain is counted. One that runs out of steps may have up to 50 meV left. The size correction (after Kumagai and Oba) uses a static permittivity of 8.9 to 16.7 by axis. Of three sites it is on the one that is lowest at a charge of 0, by 0.05 and 0.24 eV in PBEsol. Its other charges were started only there, and on another site its levels may differ. Of the four sites that S has, only three were calculated.", "O₂ is taken as no richer than at 1000 K and 1 bar, and all else is at 0 K.", "An electron that might trap itself beside it wasn't sought. Only the nearest neighbours are listed, so longer bonds may be left out."], "caution": "The crystal's structure or ground state is in some doubt; see the notes after the results.", "structure": {"cell": {"a": 7.481, "b": 10.343, "c": 18.463}, "sites": [["As", "8d", 0.1215, 0.1419, 0.202], ["As", "8d", 0.1283, 0.3723, 0.7936], ["As", "8d", 0.13, 0.0904, 0.9069], ["As", "8d", 0.1363, 0.393, 0.0338], ["S", "8d", 0.1124, 0.3903, 0.5431], ["S", "8d", 0.1161, 0.0672, 0.666], ["S", "8d", 0.1339, 0.1153, 0.4487], ["S", "8d", 0.1354, 0.4175, 0.3257]], "relaxed_in": "r²SCAN+rVV10", "starting_structure": "a calculated one from the Open Quantum Materials Database"}, "values": {"host_band_gap_eV": 1.21, "stable_charges": [0], "transition_levels": [], "formation_energy_with_fermi_level_at_valence_band_top_eV": {"0": 0.34, "-2": 3.12}, "formation_energy_with_fermi_level_in_mid_gap_eV": 0.34, "growth_for_these_energies": {"favours_the_defect": "most", "chemical_potentials_from_elements_at_0_K_eV": {"O": -2.17, "S": -0.3}, "in_equilibrium_with": ["the phases into which the crystal would decompose, in its place", "elemental As", "solid As₈S₉ from the Materials Project", "solid As₂O₃ from the Materials Project"]}}, "ground_state": {"method": "r²SCAN+rVV10", "program": "our DFT code", "energy_above_hull_meV_per_atom": 24, "magnetic_order": "none"}, "notes_on_the_results": {"notes": ["Aligned by the mean electrostatic potential, HSE06's valence-band top lies 0.18 eV below r²SCAN+rVV10's, and its conduction-band bottom 0.29 eV above r²SCAN+rVV10's, whose gap is 0.74 eV with the supercell's settings. Unless it is said below, a deep level stays put while those edges move, so its depth changes by that edge's shift.", "The defect is neutral at every Fermi level, with no level in the gap. No negative state was found to be stable in the gap (though the crossing (0/−2) lies only 0.18 eV inside the conduction band).", "At a charge of 0, it has 2 As at 1.81 to 1.87 Å, where S had 2 As at 2.25 to 2.34 Å, and lies 0.6 Å off the site.", "At a charge of −2 it or the atoms near it can rearrange, but the best such structure that was found misses being stable by 0.36 eV where it comes nearest: it has 2 As at 1.81 to 1.87 Å, where S had 2 As at 2.25 to 2.34 Å, and lies 0.7 Å off the site, and one As atom has moved 0.8 Å towards the defect's site.", "These energies put the crystal 13 meV per atom above its competing phases of other formulas, which is within the functional's error, so it is taken as level with them, which narrows the chemical potentials' range or fixes them.", "The remaining notes are on the crystal's structure and ground state.", "The crystal lies 24 meV per atom above another structure of this formula, a measured one (COD 4102905) in space group P2_1/c, made of separate As₄S₄ molecules.", "At its size, the gap in r²SCAN+rVV10 is typically 20 to 40% too narrow, by our tests, and can be under half the real one."], "on_the_method": {"known_error": "This sort of defect wasn't checked systematically, but donors' levels deeper than 0.1 eV were 0.4 eV from measured ones on average, and anion vacancies' 0.6 eV; formation energies were 0.5 eV off for Schottky and Frenkel pairs, nearly all in halides, and a like calculation of neutral oxygen vacancies was 0.8 eV off."}}, "run_times": {"this_property": ["Our DFT code, r²SCAN single point, 2 runs (64 atoms): 16 s (8 k-points) and 33 s (30 k-points) on 16 vCPUs (AMD EPYC).", "Our DFT code, r²SCAN single point with band energies, 5 runs (64 atoms): from 25 s (24 k-points, bands at 4 k-points) to 57 s (24 k-points, bands at 36 k-points) on 16 vCPUs (AMD EPYC), summing to 2.8 min.", "Our DFT code, HSE06 single point with band energies (64 atoms, 4 k-points, bands at 1 k-point): 9.2 min on 32 vCPUs (AMD EPYC).", "Our DFT code, r²SCAN DFPT Γ-point phonons, permittivity and Born charges with their ground state (64 atoms, 30 k-points, further k-points of its own for the field's response): 17 min on 16 vCPUs (AMD EPYC).", "pydefect, finite-size charge corrections, 14 runs: 2 to 5 s each on 4 vCPUs (AMD EPYC), summing to 45 s.", "Its runs, timed or not, include those on the perfect crystal, and any on an element, but not those behind its hull of competing phases."]}}